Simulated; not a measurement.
{"material": "amorphous Si₈₄B₁₆ oxynitride with 59% N", "nominal_atomic_percent": {"B": 6.44, "N": 35.23, "O": 24.49, "Si": 33.84}, "how_its_cells_were_made": "The learned potential PET-MAD-S 1.6 cooled 6 melts of about 98 atoms (starting temperature 4000 to 4300 K) at 110 to 120 K/ps, with its pressure corrected to DFT's, to 45% of their starting temperature, and then to 300 K in a few ps. VASP, in r²SCAN+rVV10 without spin, then relaxed each glass's atoms and volume at 0 K. Springs kept the hot anions from pairing. So fast a quench leaves more disorder than a real glass has, and the composition may really crystallise or unmix.", "caution": "Some of these results are doubtful; see the notes after them.", "cell": "Number 6 of 6. One cell's values scatter about the glass's.", "atoms_in_the_cell": {"B": 6, "N": 34, "O": 24, "Si": 33}, "structure": {"method": "A learned potential's quench, last relaxed in r²SCAN+rVV10 by our DFT code.", "cubic_cell_side_angstrom": 10.286, "positions_angstrom": {"B": [[3.82, 2.02, 5.76], [5.33, 7.66, 10.02], [9.03, 6.1, 9.81], [9.26, 4.37, 0.93], [7.01, 0.24, 0.55], [2.45, 7.99, 6.41]], "N": [[2.59, 6.6, 6.89], [7.87, 2.12, 4.39], [6.38, 0.39, 7.95], [3.04, 8.0, 5.07], [8.49, 3.54, 1.83], [0.08, 7.18, 7.7], [3.7, 3.72, 2.65], [0.72, 4.18, 7.75], [2.78, 3.16, 5.73], [4.04, 5.28, 4.74], [7.46, 1.01, 1.7], [8.68, 0.91, 6.76], [9.07, 4.68, 9.76], [5.93, 2.65, 8.62], [4.82, 6.31, 2.3], [5.89, 7.81, 8.69], [2.32, 5.57, 1.35], [8.51, 7.4, 5.33], [0.63, 6.87, 3.54], [8.19, 3.47, 7.01], [5.11, 2.68, 5.58], [5.0, 5.45, 7.04], [10.16, 9.75, 8.93], [1.7, 8.11, 9.94], [2.64, 8.15, 2.18], [10.17, 1.32, 2.45], [7.75, 9.7, 10.0], [8.76, 4.82, 4.29], [6.25, 4.15, 3.57], [5.55, 0.63, 0.31], [1.19, 1.41, 7.39], [10.15, 9.09, 1.5], [2.04, 9.08, 7.25], [8.91, 7.34, 10.03]], "O": [[8.98, 9.96, 4.1], [0.07, 2.86, 5.42], [6.85, 9.77, 5.29], [5.92, 3.24, 0.99], [8.1, 8.69, 7.49], [0.24, 5.6, 5.78], [10.04, 5.28, 1.55], [3.52, 0.76, 6.03], [6.73, 8.13, 3.33], [6.15, 5.25, 9.49], [9.19, 2.12, 8.86], [1.14, 9.52, 3.85], [7.5, 6.03, 2.11], [5.39, 1.6, 3.13], [1.73, 2.89, 1.02], [2.21, 1.81, 3.43], [3.63, 0.8, 8.58], [2.05, 0.3, 1.18], [1.25, 4.3, 3.5], [3.87, 3.92, 10.05], [5.62, 7.48, 5.63], [7.71, 6.14, 7.57], [6.1, 8.01, 0.83], [4.11, 7.13, 10.2]], "Si": [[8.15, 0.46, 5.22], [8.82, 3.45, 5.37], [1.19, 2.93, 6.6], [7.38, 1.9, 7.72], [9.37, 3.75, 8.32], [6.15, 6.16, 8.11], [9.65, 6.29, 4.62], [1.5, 1.58, 1.96], [6.98, 9.16, 8.52], [3.42, 6.87, 1.37], [1.96, 8.11, 3.75], [1.07, 5.88, 7.15], [2.5, 3.35, 3.85], [5.2, 1.08, 8.96], [7.75, 4.67, 2.93], [9.92, 0.83, 7.96], [5.88, 1.72, 1.58], [9.28, 8.96, 0.0], [6.13, 2.58, 4.2], [2.6, 0.39, 7.35], [4.74, 4.92, 3.24], [1.6, 8.98, 1.03], [0.99, 8.48, 8.52], [2.94, 4.0, 1.11], [1.03, 5.58, 2.48], [6.92, 8.17, 4.93], [8.76, 7.3, 7.06], [4.11, 6.68, 5.76], [5.5, 3.81, 9.8], [10.12, 9.94, 2.97], [6.3, 7.14, 2.15], [4.47, 4.25, 6.02], [8.63, 1.96, 2.4]]}}, "density": {"method": "The volume that VASP's r²SCAN+rVV10 gave after the learned potential's quench.", "known_error": "It was 4% from the measured density (root mean square) in 45 oxide glasses and dense films.", "g_per_cm3": 2.83}, "thermal_conductivity": {"method": "Calculated by the harmonic theory of Allen and Feldman, in r²SCAN+rVV10 without spin, by our plane-wave PAW DFT code. That relaxed the cell's atoms again at its volume, to 0.003 eV/Å, and found its force constants by perturbation theory, at 500 eV and Γ. They were interpolated to 4×4×4 wavevectors, with the long-ranged forces of the Born charges. A mode's diffusivity sums its couplings to the others by the heat flux, and we gave that sum's delta function a Gaussian's standard deviation of 1.9 meV, which is four spacings of the lower half of the modes. The modes have Bose–Einstein statistics, and the structure is frozen at every temperature. Anharmonicity, the long free paths of sound waves, any electrons' heat and a film's interfaces are left out.", "known_error": "It usually reads low, and it failed its check on films. For about 55 bulk oxide glasses at room temperature, it gave a median 0.8 of the measured value, and 0.65 to 1.1 for eight in ten. About a quarter of those were measured as diffusivities, which we multiplied by our own heat capacities. For 19 oxide and nitride films the median was 0.8 too, but that range was 0.5 to 1.6, and it predicted the changes between one laboratory's films no better than assuming none. In–Zn and In–Ga–Zn oxides read 0.45 to 0.75, and no oxide of Hf or Zr could be checked. Other temperatures are nearly unchecked, and the cold values can be much lower still, as Si₃N₄'s was at 100 K.", "cautions": ["Some of these results are doubtful; see the notes after them."], "at_300_k_w_per_m_k": 1.16, "along_x_y_and_z_at_300_k_w_per_m_k": [1.15, 1.3, 1.03], "by_temperature_w_per_m_k": {"100 K": 0.45, "150 K": 0.707, "200 K": 0.901, "250 K": 1.05, "300 K": 1.16, "400 K": 1.31, "500 K": 1.4, "600 K": 1.46}, "notes_on_the_results": {"cautions": ["In this cell, halving or doubling the Gaussian changes the value at 100 K by 13%."]}}, "dielectric_response": {"method": "Perturbation theory in r²SCAN+rVV10 by our DFT code, on a shifted 2×2×2 mesh, with the ions' part from the harmonic modes at Γ. One soft mode can dominate that part in a cell.", "known_error": "These weren't themselves checked against measurements. In 356 oxide cells both constants were a median 2% above those of a method in VASP, whose static constant erred by about 25% against measured oxides. That one was 1.6 to 1.8 times too high for five of nine films with much La or Zr, and only 0.4 to 0.6 of the four highest measured constants, those of Nb₂O₅, SrTa₂O₆, LaLuO₃ and a bismuth borate.", "electronic_dielectric_constant": 3.37, "static_dielectric_constant": 7.23, "mean_born_charges_e": {"B": 2.06, "N": -2.23, "O": -1.87, "Si": 3.29}}, "notes_on_the_results": {"caution": ["In this cell, as last relaxed in r²SCAN+rVV10 by our DFT code, boron has only two neighbours within 2 Å at 1 of 6 sites. The learned potential's fast quench often leaves such atoms, which a real glass needn't have. In r²SCAN+rVV10, cells with them typically have a harmonic mode at 1,800 to 2,100 cm⁻¹, which cells without them lack."]}, "run_times": ["r²SCAN+rVV10 relaxation, perturbation theory with a field and Allen–Feldman sums in our DFT code (97 atoms): 352 s on 16 vCPUs (AMD EPYC)."]}